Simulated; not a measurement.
{"formula": "WO3", "space_group": "P4/nmm", "property": "core-level binding energy in X-ray photoemission", "of": {"line": "W 4f7/2"}, "method": {"name": "HSE06 without the valence electrons' spin–orbit coupling, with a core electron taken out of one atom in a supercell of 64 atoms, and the valence electrons relaxed (ΔSCF)", "program": "dft", "known_error": "In our tests without moments, this calculation in HSE06 put 15 measured lines of elements past Ti too low by 0.4 to 2.8 eV, so only differences between one element's crystals should be set against measurements."}, "notes": ["The hole leaves the supercell charged. The DFT code adds 0.38 eV for its periodic images, with the electrons' permittivity of 4.2 to 6.6 that it gives in r²SCAN.", "Counted from the valence band's top, an energy tells as much of that top as of the atom's charge, and a spectrum that is counted from the Fermi level would lie higher.", "The energies are the calculation's own, with no measured line to set their scale. In the supercell, the DFT code's search for a lower state of the electrons was off. Satellites, vibrations and surfaces are left out.", "The remaining notes are on the crystal's structure and ground state.", "A real form can lie above another if it is made at high pressure or temperature. DFT can also misrank two forms, as r²SCAN puts rutile above anatase, and hcp Co above bcc."], "caution": "The crystal's structure or ground state is in some doubt; see the notes after the results.", "values": {"binding_energy_from_the_valence_band_top_eV": 32.95, "counted_from": "the valence band's top"}, "structure": {"origin_choice": 2, "cell": {"a": 5.3, "c": 3.97}, "sites": [["W", "2c", 0.25, 0.25, 0.0702], ["O", "2c", 0.25, 0.25, 0.5083], ["O", "4d", 0, 0, 0]], "relaxed_in": "r²SCAN", "starting_structure": "a calculated one from the Materials Project"}, "ground_state": {"method": "r²SCAN", "program": "dft", "energy_above_hull_meV_per_atom": 10, "magnetic_order": "none"}, "notes_on_the_results": {"notes": ["The same calculation in plain r²SCAN gives 33.89 eV. Part of that difference is the core's own, and alike in all of the element's crystals.", "The remaining notes are on the crystal's structure and ground state.", "The crystal lies 10 meV per atom above another structure of this formula, a measured one (COD 2106293) in space group P-1.", "At its size, the gap in r²SCAN is typically 20 to 40% too narrow, by our tests, and can be under half the real one."]}, "run_times": {"this_property": ["HSE06 single point (8 atoms, 64 k-points): 9 s on 16 vCPUs (AMD EPYC).", "r²SCAN DFPT permittivity and Born charges with their ground state (8 atoms, 300 k-points, further k-points of its own for the field's response): 25 s on 16 vCPUs (AMD EPYC).", "pydefect, image-charge correction: 2 s on 4 vCPUs (Intel Xeon).", "HSE06 ΔSCF core-level binding energy from a ground state and a spin-polarised core-hole run (64 atoms, 2×2×2 k-mesh): 10 min on 32 vCPUs (AMD EPYC).", "r²SCAN single point (8 atoms, 64 k-points): 5 s on 4 vCPUs (AMD EPYC).", "r²SCAN ΔSCF core-level binding energy from a ground state and a spin-polarised core-hole run (64 atoms, 2×2×2 k-mesh): 51 s on 16 vCPUs (AMD EPYC).", "Together these used 5.7 vCPU-hours."]}}